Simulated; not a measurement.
{"formula": "CrSbS2", "space_group": "P2_1/m", "property": "phonon spectrum", "method": {"name": "harmonic phonons by finite displacements in r²SCAN", "program": "Our DFT code for the forces and phonopy 4.13 for the interpolation, with our own scripts for the force constants and sums", "known_error": "In our tests of r²SCAN, 11 of 136 crystals with a measured structure had an imaginary mode, and in 7 crystals whose lowest mode was at 20i to 73i cm⁻¹, VASP's lay within 9 cm⁻¹ of it."}, "notes": ["The force constants are from frozen waves at 8 distinct wavevectors, on a superlattice that is at least 7 Å across.", "The electrons are smeared by 0.15 eV, which weakens any anomaly that comes from the Fermi surface.", "The zone's boundary is listed only where a wave doubles the cell.", "The k-points can move a metal's low modes far: in our tests a denser mesh raised one by half in one metal, and made a large imaginary one real in another.", "The dispersion's lines are in the reciprocal axes of the conventional cell, and run from Γ up to the wave that doubles the primitive cell. A point with * is interpolated, which is least sure for the lowest branches, and can make a real mode imaginary. On a superlattice under 10 Å across, a low mode with * can be off by half or more, as one was in our test of HfVGe.", "A negative frequency is an imaginary one.", "Wavevectors q are in the reciprocal axes of the conventional cell.", "The values leave out spin–orbit coupling.", "The remaining notes are on the crystal's structure and ground state.", "Without a U, r²SCAN can turn an insulating sulfide or selenide with moments into a metal, as r²SCAN did GaV₄S₈ in our tests, though most such metals had no gap in HSE06 either.", "r²SCAN can give a metal moments that are too large, or that the real one lacks, and can choose the wrong order."], "caution": "Some of these results are doubtful; see the notes after them.", "structure": {"cell": {"a": 5.956, "b": 3.53, "c": 8.374, "beta": 106.57}, "sites": [["Cr", "2e", 0.2434, 0.25, 0.0065], ["Sb", "2e", 0.7789, 0.25, 0.4888], ["S", "2e", 0.6542, 0.25, 0.1542], ["S", "2e", 0.8519, 0.25, 0.8313]], "relaxed_in": "r²SCAN", "starting_structure": "a calculated one from the Alexandria database"}, "values": {"has_imaginary_modes": true, "most_imaginary_frequency_cm-1": -33, "most_imaginary_at": "q = (1/2, 1/2, 1/2)", "highest_frequency_cm-1": 373, "optical_frequencies_at_gamma_cm-1": [-19, 51, 53, 64, 82, 85, 139, 164, 224, 251, 253, 256, 286, 310, 314, 317, 321, 325, 330, 346, 360], "frequencies_at_zone_boundary_cm-1": {"q = (1/2, 1/2, 1/2)": [-33, -33, 63, 63, 85, 85, 144, 144, 167, 167, 241, 241, 254, 254, 290, 290, 307, 307, 316, 316, 317, 317, 332, 332], "q = (1/2, 1/2, 0)": [-32, -32, 82, 82, 90, 90, 142, 142, 168, 168, 240, 240, 255, 255, 257, 257, 311, 311, 314, 314, 319, 319, 357, 357], "q = (0, 0, 1/2)": [-19, 22, 28, 38, 39, 77, 94, 107, 136, 144, 173, 225, 252, 253, 259, 262, 311, 311, 313, 325, 333, 337, 349, 373], "q = (1/2, 0, 0)": [37, 42, 59, 59, 70, 98, 102, 103, 104, 110, 151, 173, 256, 260, 287, 287, 303, 314, 318, 318, 330, 335, 342, 347], "q = (1/2, 0, 1/2)": [38, 50, 60, 64, 88, 91, 100, 103, 144, 145, 150, 174, 258, 262, 286, 287, 299, 314, 314, 315, 316, 337, 350, 354], "q = (0, 1/2, 1/2)": [39, 39, 68, 68, 93, 93, 156, 156, 169, 169, 226, 226, 278, 278, 288, 288, 294, 294, 309, 309, 312, 312, 337, 337], "q = (0, 1/2, 0)": [42, 42, 73, 73, 92, 92, 151, 151, 166, 166, 224, 224, 264, 264, 282, 282, 301, 301, 306, 306, 328, 328, 340, 340]}, "dispersion_cm-1": {"(ζ, 0, 0)": {"ζ = 0": [-19, 0, 0, 0, 51, 53, 64, 82, 85, 139, 164, 224, 251, 253, 256, 286, 310, 314, 317, 321, 325, 330, 346, 360], "ζ = 1/8*": [-12, 17, 24, 28, 57, 58, 71, 80, 88, 136, 159, 220, 252, 256, 256, 286, 313, 314, 315, 323, 324, 330, 345, 358], "ζ = 1/4*": [22, 31, 42, 43, 67, 69, 80, 93, 98, 129, 147, 208, 253, 258, 264, 288, 309, 313, 321, 322, 328, 333, 340, 354], "ζ = 3/8*": [33, 39, 55, 55, 69, 84, 88, 101, 116, 126, 131, 190, 255, 259, 276, 293, 302, 313, 319, 322, 329, 334, 340, 350], "ζ = 1/2": [37, 42, 59, 59, 70, 98, 102, 103, 104, 110, 151, 173, 256, 260, 287, 287, 303, 314, 318, 318, 330, 335, 342, 347]}, "(0, ζ, 0)": {"ζ = 0": [-19, 0, 0, 0, 51, 53, 64, 82, 85, 139, 164, 224, 251, 253, 256, 286, 310, 314, 317, 321, 325, 330, 346, 360], "ζ = 1/12*": [-22, 19, 29, 30, 57, 65, 71, 85, 85, 149, 165, 223, 251, 252, 256, 287, 308, 310, 317, 325, 325, 330, 346, 357], "ζ = 1/8*": [-22, 27, 36, 40, 65, 66, 86, 90, 91, 161, 167, 222, 250, 253, 257, 287, 304, 309, 316, 325, 326, 330, 347, 355], "ζ = 1/4*": [7, 44, 49, 67, 71, 90, 96, 110, 154, 170, 202, 216, 244, 259, 261, 288, 293, 304, 316, 325, 325, 333, 344, 348], "ζ = 3/8*": [31, 46, 64, 74, 84, 93, 131, 133, 166, 191, 206, 228, 250, 265, 272, 287, 293, 298, 313, 315, 326, 329, 340, 346], "ζ = 1/2": [42, 42, 73, 73, 92, 92, 151, 151, 166, 166, 224, 224, 264, 264, 282, 282, 301, 301, 306, 306, 328, 328, 340, 340]}, "(0, 0, ζ)": {"ζ = 0": [-19, 0, 0, 0, 51, 53, 64, 82, 85, 139, 164, 224, 251, 253, 256, 286, 310, 314, 317, 321, 325, 330, 346, 360], "ζ = 1/8*": [-19, 6, 9, 41, 51, 52, 67, 86, 93, 139, 165, 224, 251, 253, 256, 282, 308, 313, 316, 325, 327, 330, 345, 363], "ζ = 5/24*": [-19, 10, 14, 49, 49, 65, 71, 88, 109, 138, 167, 224, 252, 253, 257, 276, 308, 313, 315, 325, 329, 334, 344, 366], "ζ = 1/4*": [-19, 12, 17, 47, 48, 72, 76, 89, 117, 138, 168, 225, 252, 253, 257, 273, 309, 312, 315, 325, 329, 336, 344, 368], "ζ = 3/8*": [-19, 19, 24, 42, 42, 76, 92, 99, 137, 137, 171, 225, 252, 253, 258, 265, 310, 312, 314, 325, 331, 337, 347, 371], "ζ = 1/2": [-19, 22, 28, 38, 39, 77, 94, 107, 136, 144, 173, 225, 252, 253, 259, 262, 311, 311, 313, 325, 333, 337, 349, 373]}}, "density_of_states": {"bin_width_cm-1": 20, "percent_of_modes": [1, 4, 4, 8, 8, 2, 3, 5, 5, 2, 2, 3, 7, 6, 6, 14, 11, 6, 0], "percent_imaginary": 2.5}, "mean_frequency_cm-1": null, "zero_point_energy_meV_per_atom": null, "vibrational_entropy_J_per_K_mol_atoms": null, "isochoric_heat_capacity_J_per_K_mol_atoms": null}, "ground_state": {"method": "r²SCAN", "program": "our DFT code", "energy_above_hull_meV_per_atom": 43, "magnetic_order": "antiferromagnetic"}, "notes_on_the_results": {"notes": ["The imaginary modes weren't calculated again with more k-points, although too few can make one where the bands are steep.", "There are imaginary modes at 4 of the 8 wavevectors that were calculated. The lowest calculated mode is 33i cm⁻¹ at q = (1/2, 1/2, 1/2). It has 100% of its kinetic energy on Sb. Sb moves furthest. So in r²SCAN the crystal would distort at 0 K, but that functional can invent such a mode in a magnetic metal. In our test it gave a stable ferromagnet (hcp Co) a mode of about 250i cm⁻¹ in two codes, where PBEsol has a real one at 266 cm⁻¹.", "The sums over the modes don't count as values, since they need every mode to be real. With every imaginary mode, which is 2.5% of all, taken as a real one of the same size, the sums over the zone give a mean frequency of 207 cm⁻¹, a zero-point energy of 38.5 meV per atom, and at 298 K an entropy of 32.2 and a heat capacity of 22.5 J/(K·mol of atoms).", "The forces are those of its calculated antiferromagnetic order at 0 K.", "The remaining notes are on the crystal's structure and ground state.", "Against the structure on which the magnetic orders were first compared, the lowest one's relaxation strains the crystal by up to 2.5% and shifts atoms by up to 0.08 Å."]}, "run_times": {"this_property": ["Our DFT code, r²SCAN single point, 65 runs (spin-polarised): from 18 s (16 atoms, 288 k-points) to 5.3 min (32 atoms, 144 k-points) on 16 vCPUs, summing to 1.7 h.", "phonopy, phonon spectrum and thermal properties from given force constants (8 atoms): 1 s on 4 vCPUs (AMD EPYC).", "phonopy, phonon density of states from given force constants (8 atoms): 1 s on 4 vCPUs (AMD EPYC).", "phonopy, phonon dispersion from given force constants (8 atoms): 2 s on 4 vCPUs (AMD EPYC).", "Together these used 27 vCPU-hours."]}}